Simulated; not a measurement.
{"formula": "AgZnPS4", "space_group": "I-4", "property": "Seebeck coefficient against doping and temperature", "of": {"carriers": "holes"}, "method": {"name": "Boltzmann equation at a constant relaxation time, on r²SCAN's bands with spin–orbit coupling", "program": "The DFT code and BoltzTraP2 26.3.1", "known_error": "In our only tests with gaps over 1 eV in r²SCAN, on three oxides and TiCoSb, whose gaps reach 2.2 eV, it fell short of all 14 measured coefficients, typically by a third."}, "notes": ["BoltzTraP2 interpolated the bands from 261 k-points that symmetry leaves distinct, and misses further points near the edges by about 1 meV.", "Each mass is that of one parabolic band with as many holes and the same conductivity or Seebeck coefficient.", "The values without an axis are for grains of all orientations side by side.", "While one sign of carrier conducts, the coefficient depends on how the relaxation time changes with energy, and not on its length. The second set of values has scattering in proportion to the density of states, which in doped crystals missed measurements by more, nearly always falling short, and sometimes had the wrong sign.", "Doping only moves the Fermi level in the static crystal's bands, which is crude at 10²¹ per cm³. Phonon drag and polarons are left out, and whether the crystal can be so doped or so heated isn't calculated.", "The remaining notes are on the crystal's structure and ground state.", "r²SCAN puts Cu's and Ag's filled d levels too high, so such a compound's gap is typically 0.6 to 1.1 eV too narrow, and can close."], "caution": "Some of these results are doubtful; see the notes after them.", "values": {"net_doping_per_cm3": [1e+18, 1e+19, 1e+20, 1e+21], "seebeck_coefficient_microvolt_per_K": {"300 K": [596, 399, 216, 101], "600 K": [730, 532, 338, 168], "900 K": [788, 590, 392, 204]}, "seebeck_coefficient_with_scattering_by_density_of_states_microvolt_per_K": {"300 K": [512, 316, 131, 12], "600 K": [633, 436, 243, 94], "900 K": [716, 518, 322, 154]}, "seebeck_coefficient_by_axis_microvolt_per_K": {"a": {"300 K": [608, 411, 229, 114], "600 K": [744, 546, 351, 176], "900 K": [796, 597, 400, 208]}, "c": {"300 K": [581, 384, 198, 75], "600 K": [706, 508, 314, 151], "900 K": [772, 574, 378, 194]}}, "conductivity_over_relaxation_time_1e18_per_ohm_m_s": {"300 K": [0.024, 0.24, 2.2, 15], "600 K": [0.016, 0.16, 1.6, 13], "900 K": [0.013, 0.12, 1.2, 11]}, "conductivity_over_relaxation_time_by_axis_1e18_per_ohm_m_s": {"a": {"300 K": [0.02, 0.2, 1.9, 15], "600 K": [0.015, 0.15, 1.5, 13], "900 K": [0.012, 0.12, 1.2, 11]}, "c": {"300 K": [0.032, 0.32, 2.9, 16], "600 K": [0.018, 0.18, 1.7, 13], "900 K": [0.013, 0.13, 1.2, 11]}}, "fermi_level_below_the_valence_band_top_eV": {"300 K": [-0.11, -0.05, 0.01, 0.11], "600 K": [-0.3, -0.19, -0.06, 0.08], "900 K": [-0.52, -0.34, -0.16, 0.03]}, "conductivity_mass_in_electron_masses": {"300 K": [1.2, 1.2, 1.3, 1.8], "600 K": [1.8, 1.8, 1.8, 2.2], "900 K": [2.3, 2.3, 2.3, 2.5]}, "seebeck_mass_in_electron_masses": {"300 K": [2.2, 2.2, 2.4, 3.6], "600 K": [3.1, 3.1, 3.2, 3.6], "900 K": [3.3, 3.3, 3.3, 3.3]}, "highest_power_factor_over_relaxation_time_1e10_W_per_m_K2_s": {"300 K": 15, "600 K": 37, "900 K": 46}, "doping_at_that_power_factor_per_cm3": {"300 K": 1e+21, "600 K": 1e+21, "900 K": 1e+21}, "seebeck_coefficient_at_that_power_factor_microvolt_per_K": {"300 K": 101, "600 K": 168, "900 K": 204}, "gap_of_these_bands_eV": 2.78}, "structure": {"cell": {"a": 5.797, "c": 9.269}, "sites": [["Ag", "2a", 0, 0, 0], ["Zn", "2b", 0, 0, 0.5], ["P", "2c", 0, 0.5, 0.25], ["S", "8g", 0.2026, 0.2693, 0.3611]], "relaxed_in": "r²SCAN", "starting_structure": "a calculated one from the Open Quantum Materials Database"}, "ground_state": {"method": "r²SCAN", "program": "dft", "energy_above_hull_meV_per_atom": 0, "magnetic_order": "none"}, "notes_on_the_results": {"notes": ["The bands have a gap of 2.78 eV, against a gap of 2.79 eV without spin–orbit coupling.", "Within 0.3 eV of their top, the valence bands have maxima at the zone-boundary point k = (0.5, 0.5, 0) (2 valleys). Here k is in the reciprocal axes of the conventional cell. Valleys with a barrier of under 15 meV between them count as one.", "The highest power factor is sought among the dopings of 10¹⁷ to 10²¹ per cm³ that give the coefficient the carriers' own sign, and leave the Fermi level within 0.5 eV of the gap. At 300, 600 and 900 K it is still rising at one of those limits."]}, "run_times": {"this_property": ["r²SCAN+SOC single point with band energies, 3 runs (7 atoms, 4×4×4 k-mesh): from 6 s (bands at 39 k-points) to 20 s (bands at 230 k-points) on 16 vCPUs (AMD EPYC), summing to 33 s.", "BoltzTraP2, band interpolation and Boltzmann transport (7 atoms, 14 bands, 261 irreducible k-points): 7 s on 4 vCPUs (Intel Xeon).", "BoltzTraP2, band interpolation and search for valleys (7 atoms, 14 bands, 261 irreducible k-points): 3 s on 4 vCPUs (Intel Xeon).", "Together these used 9.5 vCPU-minutes."]}}